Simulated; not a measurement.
{"material": "Fd-3m LiZn(100) on P6/mmm AlB₂(10-12)", "family": "joints between two conductors", "design": {"substrate": "AlB2", "film": "LiZn", "fit": 1}, "method": "One abrupt interface between two stoichiometric slabs in vacuum, at 0 K, with the film strained to the substrate. Indices are on the axes of each space group's standard setting. Each crystal was relaxed beforehand in r²SCAN+rVV10 in VASP. The learned potential PET-MAD ranked its faces and endings, and with D3 chose the arrangement, and but for magnetic metals and some other magnets set the film's thinning and inner displacements and each slab's far face, which DFT holds as they are. r²SCAN+rVV10 in our DFT code (PAW, 480 eV, dipole correction) relaxed up to 6 Å on each side of the interface, and the same atoms of each slab alone, for up to three pairs of endings. The values are those of the pair with the highest work of separation less the cost of its two cuts, which is the potential's less what the bare slabs gain in DFT.", "check_against_measurements": {"summary": "The works were compared with published values for 30 pairs. The 6 pairs of solid elements, whose values rest on estimated surface energies, were 0.27 J/m² off (root mean square), but the 24 of a metal on a carbide, nitride or boride, mostly measured as liquid drops and then raised by 28% (the median by which the solid metals' calculated surface energies exceed their liquids' measured surface tensions), were 1.3 J/m² too high on average, and their differences hardly beat predicting none (1.15 against 1.26 J/m²). The work functions of 41 faces, nearly all of elements, were 0.31 eV off, and 0.11 eV too low on average. Works between other compounds, and the distance, are unchecked. About a fifth of the library was added after this comparison: most of its magnets, ordered alloys and semimetals, every crystal of over 24 atoms, and those with Pr, Nd or a noble gas.", "properties": {"work of separation": {"bar": "missed, with an error in a change of 1.18 J/m², against a bar of 0.45 and 1.44 for predicting no change", "least_change_taken_as_resolved": "1.45 J/m²"}, "contact potential": {"bar": "missed, with an error in a change of 0.41 eV, against a bar of 0.30 and 0.82 for predicting no change", "least_change_taken_as_resolved": "0.45 eV"}}}, "warnings": ["Nothing tests how far the two crystals would react in time, or whether this interface could be grown. Other faces, endings or oxygen contents can give very different values."], "substrate": {"formula": "AlB2", "space_group": "P6/mmm", "lattice_lengths_A": [2.988, 2.988, 3.265], "face": "(10-12)", "cells_in_the_ending": 1, "outer_planes_before_relaxing": "B, B at 0.5 Å, Al at 0.9 Å, B at 1.4 Å", "on_the_relaxed_bare_face": "each element's outermost atom lies at a depth of 0.0 Å for B and 0.4 Å for Al", "bare_work_function_eV": 4.99}, "film": {"formula": "LiZn", "space_group": "Fd-3m", "lattice_lengths_A": [6.076, 6.076, 6.076], "face": "(100)", "cells_in_the_ending": 1, "outer_planes_before_relaxing": "LiZn, LiZn at 1.5 Å", "on_the_relaxed_bare_face": "each element's outermost atom lies at a depth of 0.0 Å for Li and 0.5 Å for Zn", "note": "The lattice lengths are the unstrained crystal's, and the bare levels the strained film's.", "bare_work_function_eV": 3.37}, "fit": "2 cells of LiZn(100) on 2 of AlB₂(10-12), with [010] along [1-210], in 36.6 Å² and 80 atoms; the film is strained by +0.7% and −1.6% in the plane and +0.8% along its normal", "values": {"work_of_separation_J_per_m2": 2.23, "shortest_distance_across_A": 2.17, "contact_potential_eV": -1.62}, "standard_errors": {}, "definitions": {"work_of_separation_J_per_m2": "The energy to part the interface into two relaxed slabs, with the film still strained.", "shortest_distance_across_A": "The shortest distance between an atom of the substrate and one of the film.", "contact_potential_eV": "The film's work function less the substrate's, on the bare faces that join."}, "search": ["the learned potential PET-MAD, with D3's dispersion, relaxed 32 placings of 2 pairs of endings, and has a work of separation of 2.73 J/m² for this one", "AlB₂ ends, before relaxing and in one cell of its face, in B, B at 0.5 Å, Al at 0.9 Å, B at 1.4 Å", "LiZn ends, before relaxing and in one cell of its face, in LiZn, LiZn at 1.5 Å"], "other_endings": ["in the same DFT with AlB₂ ending in Al, B at 0.5 Å, B at 0.9 Å, Al at 1.4 Å, which ranks 0.35 J/m² behind: contact potential −0.53 eV and work of separation 1.86 J/m², with a bare work function of 3.90 eV for AlB₂ and Li–B nearest across (its joined cell's furthest atom, of Al, moved 0.48 Å; less sure, for a rearranged bare slab)"], "bonding": "shortest distance across 2.17 Å (Zn–B, the film's atom first); contacts within 1.17 times their covalent radii and 0.7 Å of both atoms' shortest: Zn–B 8.2 per nm² at 2.17–2.29 Å, Li–B 19.1 per nm² at 2.24–2.45 Å, Zn–Al 5.5 per nm² at 2.66 Å, Li–Al 5.5 per nm² at 2.68–2.72 Å", "structure": {"cell_A": [[5.977, 0.0, 0.0], [0.0, 6.119, 0.0], [0.0, 0.0, 35.84]], "symbols": "Al B B Al B B Al B B Al B B Al B B Al B B Al B B Al B B Al B B Al B B Al B B Al B B Al B B Al B B Al B B Al B B Li Zn Li Zn Li Zn Li Zn Li Zn Li Zn Li Zn Li Zn Li Zn Li Zn Li Zn Li Zn Li Zn Li Zn Li Zn Li Zn", "substrate_atoms": 48, "positions_from_the_learned_potential_A": [[2.99, 0.74, 6.73], [2.98, 4.58, 7.36], [1.49, 5.32, 7.66], [1.48, 3.05, 7.85], [1.5, 0.74, 8.54], [0.0, 1.44, 9.02], [2.99, 5.21, 9.5], [2.99, 2.88, 9.97], [1.5, 3.6, 10.43], [1.49, 1.3, 10.84], [1.5, 5.09, 11.31], [0.0, 5.81, 11.77], [2.99, 3.48, 12.23], [2.99, 1.15, 12.69], [1.49, 1.87, 13.15], [1.49, 5.66, 13.61], [1.5, 3.35, 14.04], [0.0, 4.08, 14.48], [2.99, 1.73, 14.99], [2.99, 5.53, 15.39], [1.5, 0.13, 15.88], [1.5, 3.99, 16.46], [1.5, 1.67, 16.73], [5.97, 2.4, 17.16], [5.97, 0.74, 6.73], [5.97, 4.58, 7.36], [4.48, 5.32, 7.66], [4.47, 3.05, 7.85], [4.48, 0.74, 8.54], [2.99, 1.44, 9.02], [5.98, 5.21, 9.5], [0.0, 2.88, 9.97], [4.48, 3.6, 10.43], [4.48, 1.3, 10.84], [4.48, 5.09, 11.31], [2.99, 5.81, 11.77], [5.98, 3.48, 12.23], [0.0, 1.15, 12.69], [4.49, 1.87, 13.16], [4.48, 5.66, 13.61], [4.49, 3.35, 14.04], [2.99, 4.08, 14.47], [5.97, 1.74, 15.0], [0.0, 5.53, 15.41], [4.48, 0.13, 15.88], [4.47, 4.0, 16.49], [4.47, 1.66, 16.76], [2.99, 2.46, 17.09], [4.43, 5.41, 29.11], [1.45, 5.41, 28.67], [5.93, 3.88, 27.26], [5.93, 0.82, 27.36], [1.45, 5.41, 25.75], [4.44, 5.41, 25.83], [5.93, 0.82, 24.31], [5.93, 3.88, 24.3], [4.43, 5.41, 22.79], [1.45, 5.41, 22.78], [5.91, 3.76, 21.25], [5.87, 0.9, 21.36], [1.42, 5.56, 20.01], [4.51, 5.48, 19.9], [0.01, 0.22, 17.68], [0.03, 4.01, 18.62], [1.45, 2.35, 29.11], [4.44, 2.35, 28.67], [2.94, 0.82, 27.26], [2.94, 3.88, 27.36], [4.44, 2.35, 25.75], [1.45, 2.35, 25.83], [2.95, 3.88, 24.31], [2.95, 0.82, 24.3], [1.47, 2.35, 22.85], [4.43, 2.37, 22.87], [3.0, 0.94, 21.26], [3.0, 3.82, 21.29], [4.54, 2.09, 19.21], [1.37, 2.19, 19.65], [2.91, 4.07, 18.69], [2.88, 0.54, 18.16]], "relaxed_positions_A": [[2.99, 0.74, 6.73], [2.98, 4.58, 7.36], [1.49, 5.32, 7.66], [1.48, 3.05, 7.85], [1.5, 0.74, 8.54], [0.0, 1.44, 9.02], [2.99, 5.21, 9.5], [2.99, 2.88, 9.97], [1.5, 3.6, 10.43], [1.49, 1.3, 10.84], [1.5, 5.09, 11.31], [0.0, 5.81, 11.77], [2.99, 3.48, 12.23], [2.99, 1.15, 12.69], [1.49, 1.87, 13.15], [1.49, 5.67, 13.64], [1.49, 3.35, 14.05], [0.0, 4.08, 14.5], [2.99, 1.72, 15.03], [2.99, 5.55, 15.41], [1.51, 0.15, 15.92], [1.5, 3.98, 16.43], [1.5, 1.68, 16.77], [5.97, 2.42, 17.18], [5.97, 0.74, 6.73], [5.97, 4.58, 7.36], [4.48, 5.32, 7.66], [4.47, 3.05, 7.85], [4.48, 0.74, 8.54], [2.99, 1.44, 9.02], [5.98, 5.21, 9.5], [0.0, 2.88, 9.97], [4.48, 3.6, 10.43], [4.48, 1.3, 10.84], [4.48, 5.09, 11.31], [2.99, 5.81, 11.77], [5.98, 3.48, 12.23], [0.0, 1.15, 12.69], [4.49, 1.87, 13.15], [4.48, 5.67, 13.64], [4.48, 3.35, 14.04], [2.99, 4.09, 14.48], [5.97, 1.73, 15.05], [0.0, 5.55, 15.44], [4.47, 0.15, 15.91], [4.47, 3.99, 16.49], [4.47, 1.68, 16.79], [2.98, 2.49, 17.11], [4.42, 5.44, 29.3], [1.43, 5.43, 28.86], [5.92, 3.9, 27.45], [5.92, 0.85, 27.54], [1.43, 5.43, 25.93], [4.42, 5.43, 26.02], [5.92, 0.84, 24.5], [5.92, 3.9, 24.49], [4.41, 5.43, 22.93], [1.45, 5.44, 22.91], [5.84, 3.81, 21.34], [5.84, 0.92, 21.46], [1.4, 5.57, 20.1], [4.51, 5.51, 19.9], [-0.0, 0.25, 17.74], [0.03, 4.02, 18.65], [1.43, 2.38, 29.3], [4.42, 2.38, 28.86], [2.93, 0.84, 27.45], [2.93, 3.91, 27.54], [4.42, 2.37, 25.93], [1.44, 2.38, 26.02], [2.93, 3.9, 24.5], [2.93, 0.84, 24.49], [1.45, 2.37, 22.96], [4.41, 2.38, 23.03], [3.04, 0.94, 21.35], [3.01, 3.85, 21.38], [4.56, 2.12, 19.3], [1.38, 2.27, 19.85], [2.9, 4.09, 18.71], [2.86, 0.61, 18.26]], "largest_force_eV_per_A": 0.025}, "run_times": ["structure search with the learned potential PET-MAD and D3 (80 atoms): 152 s on 16 vCPUs (AMD EPYC).", "r²SCAN+rVV10 relaxation of a slab in our DFT code, 5 runs (32 to 80 atoms): 47 to 130 s each on 16 vCPUs (AMD EPYC, Intel Xeon).", "r²SCAN+rVV10 single point of a slab in our DFT code, 5 runs (32 to 80 atoms): 14 to 73 s each on 16 vCPUs (AMD EPYC)."]}